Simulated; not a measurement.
{"formula": "Ca2Pd4ZnGe3", "space_group": "P-4m2", "property": "electric field gradients and quadrupole couplings", "method": {"name": "r²SCAN", "program": "our DFT code", "known_error": "In our tests on 74 crystals, 83 quadrupole couplings of various elements lay typically 10% from the measured ones, and within 25% four times in five, though small ones can be far off."}, "notes": ["The gradients are for atoms at rest. Vzz is the tensor's principal value of largest size. A coupling is the size of eQVzz/h, for the isotope's tabulated quadrupole moment Q (Stone, IAEA, INDC(NDS)-0833, 2021). A site's number counts its element's sites in the structure's order."], "caution": "Some of these results are doubtful; see the notes after them.", "structure": {"cell": {"a": 4.281, "c": 10.185}, "sites": [["Ca", "2g", 0, 0.5, 0.2508], ["Pd", "1a", 0, 0, 0], ["Pd", "1b", 0.5, 0.5, 0], ["Pd", "2g", 0, 0.5, 0.6315], ["Zn", "1c", 0.5, 0.5, 0.5], ["Ge", "1d", 0, 0, 0.5], ["Ge", "2g", 0, 0.5, 0.8715]], "relaxed_in": "r²SCAN", "starting_structure": "a calculated one from the Alexandria database"}, "values": {"sites": {"Ca": {"Vzz_1e21_V_per_m2": 0.54, "asymmetry": 0.14, "isotope": "43Ca", "quadrupole_coupling_size_MHz": 0.531, "highest_NQR_line_MHz": 0.113}, "Pd1": {"Vzz_1e21_V_per_m2": 3.53, "asymmetry": 0.0, "isotope": "105Pd", "quadrupole_coupling_size_MHz": 56.4, "highest_NQR_line_MHz": 16.9}, "Pd2": {"Vzz_1e21_V_per_m2": 3.82, "asymmetry": 0.0, "isotope": "105Pd", "quadrupole_coupling_size_MHz": 60.9, "highest_NQR_line_MHz": 18.3}, "Pd3": {"Vzz_1e21_V_per_m2": 6.69, "asymmetry": 0.34, "isotope": "105Pd", "quadrupole_coupling_size_MHz": 107, "highest_NQR_line_MHz": 31.4}, "Zn": {"Vzz_1e21_V_per_m2": 1.86, "asymmetry": 0.0, "Vzz_axis": "along c", "isotope": "67Zn", "quadrupole_coupling_size_MHz": 5.48, "highest_NQR_line_MHz": 1.64}, "Ge1": {"Vzz_1e21_V_per_m2": -4.83, "asymmetry": 0.0, "isotope": "73Ge", "quadrupole_coupling_size_MHz": 22.9, "highest_NQR_line_MHz": 3.82}, "Ge2": {"Vzz_1e21_V_per_m2": -1.57, "asymmetry": 0.53, "isotope": "73Ge", "quadrupole_coupling_size_MHz": 7.44, "highest_NQR_line_MHz": 1.21}}}, "ground_state": {"method": "r²SCAN", "program": "our DFT code", "energy_above_hull_meV_per_atom": 39, "magnetic_order": "none"}, "notes_on_the_results": {"notes": ["The gradient at Pd1, Pd2 and Pd3 is what is left of large parts that cancel. In our repeats of gradients over 0.3 × 10²¹ V/m² that passed our other checks, our DFT code's and VASP's sizes differed by over a quarter at 3 of 36 sites of Pd and 12 of 55 of Pt.", "At Ca, Pd1, Pd2, Pd3, Ge1 and Ge2, a coarser mesh of k-points may change the gradient by up to a quarter, or by 0.04 × 10²¹ V/m² where it is small."]}, "run_times": {"this_property": ["Our DFT code, r²SCAN single point with electric field gradients (10 atoms, 2,250 k-points): 33 s on 16 vCPUs (AMD EPYC).", "Our DFT code, r²SCAN single point with electric field gradients (10 atoms, 968 k-points): 52 s on 4 vCPUs (AMD EPYC).", "Together these used 12 vCPU-minutes."]}}